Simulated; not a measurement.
{"formula": "Mg2SnO4", "space_group": "Fd-3m", "property": "vacancy", "of": {"defect": "Mg vacancy", "charge": 0}, "method": {"name": "r²SCAN supercell, relaxed in a fixed cell", "program": "dft", "known_error": "In 25 pure metals the vacancy's energy was 0.3 eV from the measured one on average and up to 1.1 eV off, and five vacancies other than O's in compounds with a gap were 0.2 to 1.1 eV too low; no alloy or metallic compound was checked, and of magnetic compounds only two oxides, whose O vacancies were 0.3 and 0.9 eV too high."}, "notes": ["It is in a supercell of 84 atoms that repeats every 10.5 Å.", "In the compound the chemical potential of Mg is at most its element's, and wherever it is lower, the vacancy costs less by as much.", "Only the neutral defect was calculated, though in a crystal with a gap a charged one may cost less.", "The values leave out spin–orbit coupling.", "The remaining notes are on the crystal's structure and ground state.", "The gap in r²SCAN is typically 20 to 30% too narrow, by our tests."], "caution": "Some of these results are doubtful; see the notes after them.", "structure": {"origin_choice": 2, "cell": {"a": 8.572}, "sites": [["Mg", "16c", 0, 0, 0], ["Sn", "8b", 0.375, 0.375, 0.375], ["O", "32e", 0.2424, 0.2424, 0.2424]], "relaxed_in": "r²SCAN", "starting_structure": "a calculated one from the Alexandria database"}, "values": {"formation_energy_with_its_atom_put_in_its_element_eV": 10.25, "the_same_with_no_atom_moved_eV": 10.75, "element_as": "hcp Mg (space group P6_3/mmc)", "change_of_net_moment_muB": 2.0}, "ground_state": {"method": "r²SCAN", "program": "dft", "energy_above_hull_meV_per_atom": 37, "magnetic_order": "none"}, "notes_on_the_results": {"notes": ["Relaxing moves the nearest atoms: 6 O by 0.16 Å outwards.", "The crystal's gap in r²SCAN is 2.73 eV, and the vacancy leaves 1.0 electrons in it, about 0.3 eV above the valence band, and 2.0 empty states in it, about 0.3 eV above the valence band. Further filled levels lie up to about 0.1 eV above the valence band.", "Many real oxides, nitrides and halides trap a hole on one or two anions beside a cation's vacancy, and a functional without exact exchange tends to spread it. So such a vacancy's empty levels may lie much deeper in the gap, and nothing here shows that it is a shallow acceptor.", "A learned potential (PET-OMat) gave DFT its first guess, and found no other low minimum by pushing the atoms around this vacancy. Two further starting structures for DFT had a new bond between two of the vacancy's anions. Those gave no clearly lower form. Also relaxed: the same site from a starting structure with bonded anions, 0.33 eV higher (its largest move is O's 0.82 Å, its shortest new contact is O–O at 1.48 Å and its highest filled level lies about 0.4 eV above the valence band); the same site from a starting structure with bonded anions, 2.22 eV higher (its largest move is O's 1.60 Å, its shortest new contact is O–O at 1.50 Å and its highest filled level lies about 1.2 eV above the valence band).", "The remaining notes are on the crystal's structure and ground state.", "The crystal lies 37 meV per atom above another structure of this formula, one from Alexandria in space group P4_122."]}, "run_times": {"this_property": ["The learned potential PET-OMat, relaxations of a supercell with a vacancy (83 atoms, 1 defect position): 73 s on 16 vCPUs (AMD EPYC).", "r²SCAN relaxation in a fixed cell, 5 runs (6 k-points): from 17 s (83 atoms, 4 steps) to 61 s (83 atoms, 17 steps) on 16 vCPUs (AMD EPYC), summing to 2.8 min.", "r²SCAN single point, 10 runs (83 atoms, spin-polarised): from 16 s (6 k-points) to 70 s (3×3×3 k-mesh) on 16 vCPUs, summing to 5.3 min.", "r²SCAN single point, 2 runs (14 atoms): 6 s (36 k-points) and 13 s (162 k-points) on 4 vCPUs (AMD EPYC).", "Together these used 2.5 vCPU-hours.", "Its runs, timed or not, include those on the perfect crystal, but not any shared ones behind its element's energy."]}}